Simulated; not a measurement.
{"formula": "Ni24Pt5", "space_group": "I-43m", "property": "electric field gradients and quadrupole couplings", "method": {"name": "r²SCAN", "program": "our DFT code", "known_error": "These runs use our DFT code's usual PAW data, as the ground state did."}, "notes": ["The gradients are for atoms at rest. Vzz is the tensor's principal value of largest size. A coupling is the size of eQVzz/h, for the isotope's tabulated quadrupole moment Q (Stone, IAEA, INDC(NDS)-0833, 2021). A site's number counts its element's sites in the structure's order.", "Spin–orbit coupling is left out, which can move the gradients at and beside Pt. In our tests it moved some heavy elements' by next to nothing, and Bi's in Bi₂Se₃ by over half.", "The gradients are those of the magnetic state, whose order, uneven filling of the orbitals or slight distortion can give a site a gradient or an asymmetry that the structure's symmetry forbids. Where it makes a site's atoms differ, the largest is given. An NQR line leaves out the hyperfine field of that order, which would split it.", "The remaining notes are on the crystal's structure and ground state.", "r²SCAN can give a metal moments that are too large, or that the real one lacks, and can choose the wrong order."], "caution": "Some of these results are doubtful; see the notes after them.", "structure": {"cell": {"a": 8.732}, "sites": [["Ni", "24g", 0.092, 0.092, 0.2842], ["Ni", "24g", 0.1368, 0.1368, 0.5393], ["Pt", "2a", 0, 0, 0], ["Pt", "8c", 0.3131, 0.3131, 0.3131]], "relaxed_in": "r²SCAN", "starting_structure": "a calculated one from the Alexandria database"}, "values": {"sites": {"Ni1": {"Vzz_1e21_V_per_m2": -0.84, "asymmetry": 0.79, "isotope": "61Ni", "quadrupole_coupling_size_MHz": 3.31, "highest_NQR_line_MHz": 1.82}, "Ni2": {"Vzz_1e21_V_per_m2": -1.31, "asymmetry": 0.79, "isotope": "61Ni", "quadrupole_coupling_size_MHz": 5.13, "highest_NQR_line_MHz": 2.82}, "Pt1": {"Vzz_1e21_V_per_m2": 0.0}, "Pt2": {"Vzz_1e21_V_per_m2": -5.28, "asymmetry": 0.0, "Vzz_axis": "along ⟨111⟩"}}}, "ground_state": {"method": "r²SCAN", "program": "our DFT code", "energy_above_hull_meV_per_atom": 73, "magnetic_order": "ferromagnetic"}, "notes_on_the_results": {"notes": ["By Löwdin's projections in our DFT code, Pt2's d orbitals hold 9.09 electrons, and dxy + dx²−y² − (dxz + dyz)/2 − dz² is −0.02, with z along the axis of Vzz. These counts move charge from anions to cations, so they compare only between sites with like neighbours, and to about 0.03 electron. A positive imbalance makes Vzz more positive, but uneven p orbitals, which aren't counted, often outweigh it.", "The gradient at Pt2 is what is left of large parts that cancel.", "The gradient at Ni1 and Ni2 is less sure than the known error says. In our repeats of gradients over 0.3 × 10²¹ V/m² that passed our other checks, our DFT code's and VASP's sizes differed by over a quarter at 17 of 48 sites of Ni, against 4% of the sites of most other elements.", "At Ni1 and Ni2, a coarser mesh of k-points may change the gradient by up to a quarter, or by 0.04 × 10²¹ V/m² where it is small.", "We haven't compared a gradient at Pt2 with measurement, so the known error doesn't cover it."]}, "run_times": {"this_property": ["Our DFT code, r²SCAN single point with electric field gradients (29 atoms, 7×7×7 k-mesh, spin-polarised): 8.3 min on 4 vCPUs (Intel Xeon).", "Our DFT code, r²SCAN single point with electric field gradients on a coarser k-mesh as a check (29 atoms, 6×6×6 k-mesh, spin-polarised): 6.0 min on 4 vCPUs (Intel Xeon).", "Our DFT code, r²SCAN single point (29 atoms, 7×7×7 k-mesh, spin-polarised): 2.6 min on 16 vCPUs (Intel Xeon).", "Together these used 99 vCPU-minutes."]}}